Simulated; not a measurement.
{"formula": "Pt6AuIn", "space_group": "P4/mmm", "property": "orbital make-up of the electronic states", "method": {"name": "r²SCAN, with Löwdin's projections of the states", "program": "our DFT code", "known_error": "In our tests on 61 crystals, our DFT code and VASP agreed within 0.05 eV on a centre and 1 point on a share nine times in ten, but another choice of orbitals often changes a share by 10 to 60% of itself, and typically moves a centre by 0.1 eV, or by 0.3 for an early metal's d and 0.7 for a metal's p."}, "notes": ["Our DFT code projects the states on free atoms' orbitals, made orthogonal by Löwdin's method, and our own script averages over energy, so counts and shares are approximate.", "A shell's centre is the mean energy of the middle 80% of its filled states, over all its element's atoms, and its marks are the means around their 10% and 90% points. Its count includes its share of the bonds, so a formally empty shell has one too.", "Energies are from the Fermi level, and states are counted down to −12 eV, or −17 for In 5s and In 5p. A shell may have gaps between its marks, so its centre is a mean and needn't be a level. Weight in a distant band can pull a mark far out, and the centre too.", "Densities of states are of both spins, and are converged to about 5%, except beside narrow peaks and in dips. Those at the Fermi level are averaged over about 0.1 eV, so beside a steep edge they take in its tail.", "The rest of the states lies in shells that aren't named, such as most elements' outer s, or in no orbital, as between the atoms. Most metals' empty p shells aren't projected on, so their neighbours' counts and shares take in part of that weight.", "These states are calculated without spin–orbit coupling, which would split Au 5d, In 5p and Pt 5d."], "values": {"filled_shells": {"Pt 5d": {"electrons_per_atom": 9.0, "centre_eV": -3.11, "lower_mark_eV": -5.7, "upper_mark_eV": -0.8}, "Au 5d": {"electrons_per_atom": 9.6, "centre_eV": -4.45, "lower_mark_eV": -6.3, "upper_mark_eV": -1.4}, "In 5s": {"electrons_per_atom": 1.1, "centre_eV": -7.27, "lower_mark_eV": -9.4, "upper_mark_eV": -2.4}, "In 5p": {"electrons_per_atom": 2.1, "centre_eV": -4.81, "lower_mark_eV": -7.7, "upper_mark_eV": -1.8}}, "states_at_the_fermi_level_per_eV_per_atom": 0.94, "mean_states_per_eV_per_atom_in_ranges_from_the_fermi_level": {"−1.5 to 0 eV": 1.16, "−0.3 to 0 eV": 0.88, "0 to 0.3 eV": 0.87, "0 to 1.5 eV": 0.37}, "shares_at_the_fermi_level_percent": {"Pt 5d": 85, "Au 5d": 3, "In 5s": 2, "In 5p": 1, "the rest": 9}, "states_at_the_fermi_level_per_eV_per_atom_of_its_element": {"Pt 5d": 1.06, "Au 5d": 0.24, "In 5s": 0.13, "In 5p": 0.1}}, "structure": {"cell": {"a": 3.99, "c": 8.032}, "sites": [["Pt", "1a", 0, 0, 0], ["Pt", "1b", 0, 0, 0.5], ["Pt", "4i", 0, 0.5, 0.2507], ["Au", "1c", 0.5, 0.5, 0], ["In", "1d", 0.5, 0.5, 0.5]], "relaxed_in": "r²SCAN", "starting_structure": "a calculated one from the Alexandria database"}, "ground_state": {"method": "r²SCAN", "program": "our DFT code", "energy_above_hull_meV_per_atom": 36, "magnetic_order": "none"}, "notes_on_the_results": {"notes": ["Within 1.5 eV of the Fermi level the density of states, per eV and atom and averaged over about 0.1 eV, is highest (1.60) at −1.15 eV. Within 1.5 eV of the Fermi level it is lowest (0.13) at +1.35 eV."]}, "run_times": {"this_property": ["Our DFT code, r²SCAN single point with density of states (8 atoms, 405 k-points, 2,312-point k-mesh for the density of states): 20 s on 16 vCPUs (Intel Xeon)."]}}